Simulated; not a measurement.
{"formula": "SrCaCuSi3", "space_group": "Fmmm", "property": "orbital make-up of the electronic states", "method": {"name": "r²SCAN, with Löwdin's projections of the states", "program": "our DFT code", "known_error": "In our tests on 61 crystals, our DFT code and VASP agreed within 0.05 eV on a centre and 1 point on a share nine times in ten, but another choice of orbitals often changes a share by 10 to 60% of itself, and typically moves a centre by 0.1 eV, or by 0.3 for an early metal's d and 0.7 for a metal's p."}, "notes": ["Our DFT code projects the states on free atoms' orbitals, made orthogonal by Löwdin's method, and our own script averages over energy, so counts and shares are approximate.", "A shell's centre is the mean energy of the middle 80% of its filled states, over all its element's atoms, and its marks are the means around their 10% and 90% points. Its count includes its share of the bonds, so a formally empty shell has one too.", "Energies are from the Fermi level, and states are counted down to −12 eV, or −17 for Si 3p. A shell may have gaps between its marks, so its centre is a mean and needn't be a level. Weight in a distant band can pull a mark far out, and the centre too.", "Densities of states are of both spins, and are converged to about 5%, except beside narrow peaks and in dips. Those at the Fermi level are averaged over about 0.1 eV, so beside a steep edge they take in its tail.", "The rest of the states lies in shells that aren't named, such as most elements' outer s, or in no orbital, as between the atoms. Most metals' empty p shells aren't projected on, so their neighbours' counts and shares take in part of that weight.", "The empty d shells of Sr and Ca are projected on for the shares, and not for the counts.", "The d shells of Sr and Ca are wide enough to take in part of the neighbours' states, so their weight at the Fermi level can be too high."], "values": {"filled_shells": {"Cu 3d": {"electrons_per_atom": 9.8, "centre_eV": -3.46, "lower_mark_eV": -4.2, "upper_mark_eV": -2.5}, "Si 3p": {"electrons_per_atom": 3.5, "centre_eV": -2.91, "lower_mark_eV": -6.7, "upper_mark_eV": -0.8}}, "states_at_the_fermi_level_per_eV_per_atom": 0.13, "mean_states_per_eV_per_atom_in_ranges_from_the_fermi_level": {"−1.5 to 0 eV": 0.37, "−0.3 to 0 eV": 0.2, "0 to 0.3 eV": 0.15, "0 to 1.5 eV": 0.28}, "shares_at_the_fermi_level_percent": {"Si 3p": 46, "Sr 4d": 26, "Ca 3d": 15, "Cu 3d": 3, "the rest": 11}, "states_at_the_fermi_level_per_eV_per_atom_of_its_element": {"Sr 4d": 0.2, "Ca 3d": 0.12, "Cu 3d": 0.027, "Si 3p": 0.12}}, "structure": {"cell": {"a": 8.102, "b": 9.012, "c": 14.104}, "sites": [["Sr", "8f", 0.25, 0.25, 0.25], ["Ca", "8h", 0, 0.2442, 0], ["Cu", "8i", 0, 0, 0.3339], ["Si", "8i", 0, 0, 0.1657], ["Si", "16n", 0.245, 0, 0.4174]], "relaxed_in": "r²SCAN", "starting_structure": "a calculated one from the Open Quantum Materials Database"}, "ground_state": {"method": "r²SCAN", "program": "our DFT code", "energy_above_hull_meV_per_atom": 14, "magnetic_order": "none"}, "notes_on_the_results": {"notes": ["Within 1.5 eV of the Fermi level the density of states, per eV and atom and averaged over about 0.1 eV, is highest (0.63) at −0.95 eV. It stays above half of that from −1.18 to −0.33 eV. Within 1.5 eV of the Fermi level it is lowest (0.13) at +0.05 eV.", "The remaining notes are on the crystal's structure and ground state.", "Another structure of this formula, one from OQMD in space group Fmmm too but with its atoms arranged differently, lies 10 meV per atom below the crystal."]}, "run_times": {"this_property": ["Our DFT code, r²SCAN single point with density of states, 2 runs (12 atoms, 7×7×7 k-mesh, 12×12×12 k-mesh for the density of states): 34 s each on 16 vCPUs (AMD EPYC).", "Of these, the runs added for the analysis of the shells (methods run: r²SCAN) used 9.1 vCPU-minutes.", "Of these, the runs added for the analysis of the Fermi level (methods run: r²SCAN) used 9.1 vCPU-minutes.", "A calculation may also rest on runs that weren't added for it."]}}